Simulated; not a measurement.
{"formula": "Hf3Pt4Zn2", "space_group": "C2/m", "property": "Bader charges", "method": {"name": "r²SCAN, with Bader's analysis of the density", "program": "our DFT code", "known_error": "In our tests on over 100 crystals, our DFT code's and VASP's mean charges of an element differed by 0.01 e in the median, and by about 0.3 e at most, in perchlorates, where our DFT code's match a calculation with all the electrons."}, "notes": ["Sites are numbered by element in the order of the structure's list, and are given only where an element's atoms differ by 0.05 e or more.", "A Bader charge is not an oxidation state: in a salt it's usually smaller, and in an alloy it also counts how the atoms share the space.", "Our own script averages the atoms' charges, and gives any maximum of the density on a bond between two like atoms of a non-metal or metalloid to those atoms.", "Electrons between the atoms, as in an electride, count as an atom's unless the density has a maximum there.", "The values leave out spin–orbit coupling."], "values": {"mean_charges_e": {"Hf": 1.87, "Pt": -1.47, "Zn": 0.13}, "charges_of_unlike_sites_e": {"Hf1": 1.93, "Hf2": 1.84, "Pt1": -1.55, "Pt2": -1.39}, "mean_basin_volumes_Å3": {"Hf": 12.9, "Pt": 22.3, "Zn": 13.9}}, "structure": {"cell": {"a": 8.109, "b": 4.664, "c": 8.42, "beta": 102.08}, "sites": [["Hf", "2a", 0, 0, 0], ["Hf", "4i", 0.3692, 0, 0.2551], ["Pt", "4i", 0.0452, 0, 0.3303], ["Pt", "4i", 0.3124, 0, 0.9241], ["Zn", "4i", 0.2707, 0, 0.5945]], "relaxed_in": "r²SCAN", "starting_structure": "a calculated one from the Alexandria database"}, "ground_state": {"method": "r²SCAN", "program": "our DFT code", "energy_above_hull_meV_per_atom": 87, "magnetic_order": "none"}, "run_times": {"this_property": ["Our DFT code, r²SCAN single point with Bader charges (9 atoms, 576 k-points): 16 s on 16 vCPUs (AMD EPYC)."]}}